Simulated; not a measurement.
{"formula": "W2Rh3Zn", "space_group": "P4/mmm", "property": "surface energy and work function", "of": {"face": "(1 0 0)", "termination": "half a plane of Rh, with W2Zn at 1.39 Å beneath it as cut"}, "method": {"name": "r²SCAN on a slab", "program": "dft", "known_error": "In our r²SCAN tests, work functions were 0.2 eV too low on average and up to 0.7 (37 faces of 16 crystals), and five elements' mean surface energies within 21% of measurement; compounds' are untested."}, "notes": ["The surface stress is rough: in our test on one face of a metal, it went from 0.8 to 1.9 N/m with the mesh and the thickness.", "The cut leaves half of one plane on each side, and a face that ends in a whole plane can have very different values.", "The slab is bare and stoichiometric. A learned potential (PET-OMat) chose its cut and starting positions, from which r²SCAN relaxed it. A reconstruction may have been missed, and no other thickness was tried.", "The values leave out spin–orbit coupling."], "values": {"surface_energy_J_per_m2": 2.79, "work_function_eV": 4.09, "tensile_surface_stress_averaged_over_directions_N_per_m": 2.0, "outer_atoms_move_out_from_slab_middle_A": {"Rh": {"least": -0.24, "greatest": -0.04}}}, "structure": {"cell": {"a": 2.781, "c": 11.019}, "sites": [["W", "2g", 0, 0, 0.1755], ["Rh", "1c", 0.5, 0.5, 0], ["Rh", "2h", 0.5, 0.5, 0.3413], ["Zn", "1b", 0, 0, 0.5]], "relaxed_in": "r²SCAN", "starting_structure": "a calculated one from the Alexandria database", "slab": {"atoms": 60, "thickness_A": 13.9, "surface_cell": {"a": 2.78, "b": 22.04, "gamma": 90.0}}}, "ground_state": {"method": "r²SCAN", "program": "dft", "energy_above_hull_meV_per_atom": 19, "magnetic_order": "none"}, "notes_on_the_results": {"notes": ["The cut breaks 26.1 W–Rh (2.68 to 2.76 Å), 13.1 Rh–Zn (2.63 Å), 9.8 Rh–Rh (2.78 Å), 6.5 W–W (2.78 Å) and 3.3 Zn–Zn (2.78 Å) bonds per nm², for the two new faces together.", "Another cut of this face gives 2.81 J/m², as the mean of its two sides."]}, "run_times": {"this_property": ["The learned potential PET-OMat, first guess at the structure, which DFT may not use (6 atoms): 9 s on 4 vCPUs (AMD EPYC).", "The learned potential PET-OMat, screening and relaxations of candidate slabs, 3 runs (at most 112 atoms): from 34 s (1 face) to 3.4 min (14 faces) on 16 vCPUs (AMD EPYC), summing to 4.8 min.", "r²SCAN relaxation in a fixed cell (6 atoms, 169 k-points, cell with vacuum, 4 steps): 25 s on 4 vCPUs (Intel Xeon).", "r²SCAN relaxation in a fixed cell, 3 runs (cell with vacuum): from 86 s (30 atoms, 52 k-points, 5 steps) to 4.1 min (60 atoms, 26 k-points, 7 steps) on 16 vCPUs (Intel Xeon), summing to 9.1 min.", "r²SCAN single point, 4 runs (6 atoms): from 29 s (2,400 k-points) to 73 s (2,500 k-points) on 4 vCPUs (Intel Xeon), summing to 2.9 min.", "r²SCAN single point, 4 runs: from 26 s to 78 s (both of those: 30 atoms, 100 k-points, cell with vacuum) on 16 vCPUs, summing to 3.2 min.", "Together these used 4.8 vCPU-hours.", "These runs were for 4 cuts of its faces together."]}}